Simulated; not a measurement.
{"formula": "Li6Ir2Ge", "space_group": "R-3m", "property": "electric field gradients and quadrupole couplings", "method": {"name": "r²SCAN", "program": "dft", "known_error": "These runs use's own PAW data, which differ from the ground state's."}, "notes": ["The gradients are for atoms at rest. Vzz is the tensor's principal value of largest size. A coupling is the size of eQVzz/h, for the isotope's tabulated quadrupole moment Q (Stone, IAEA, INDC(NDS)-0833, 2021).", "Spin–orbit coupling is left out, which can move the gradients at and beside Ir. In our tests it moved some heavy elements' by next to nothing, and Bi's in Bi₂Se₃ by over half."], "caution": "Some of these results are doubtful; see the notes after them.", "structure": {"cell": {"a": 7.515, "c": 7.374}, "sites": [["Li", "18f", 0.328, 0, 0], ["Ir", "6c", 0, 0, 0.1704], ["Ge", "3b", 0, 0, 0.5]], "relaxed_in": "r²SCAN", "starting_structure": "a calculated one from the Alexandria database"}, "values": {"sites": {"Li": {"Vzz_1e21_V_per_m2": 0.18, "asymmetry": 0.2, "isotope": "7Li", "quadrupole_coupling_size_MHz": 0.177, "highest_NQR_line_MHz": 0.089}, "Ir": {"Vzz_1e21_V_per_m2": -18.4, "asymmetry": 0.0, "Vzz_axis": "along c (along its bonds to Ge and Ir)", "isotope": "191Ir", "quadrupole_coupling_size_MHz": 363, "highest_NQR_line_MHz": 181}, "Ge": {"Vzz_1e21_V_per_m2": -18.8, "asymmetry": 0.0, "isotope": "73Ge", "quadrupole_coupling_size_MHz": 88.9, "highest_NQR_line_MHz": 14.8}}}, "ground_state": {"method": "r²SCAN", "program": "dft", "energy_above_hull_meV_per_atom": 67, "magnetic_order": "none"}, "notes_on_the_results": {"notes": ["At Ir, a coarser mesh of k-points changes the gradient by 6%.", "By Löwdin's projections in the DFT code, Ir's d orbitals hold 8.41 electrons, and dxy + dx²−y² − (dxz + dyz)/2 − dz² is +0.54, with z along the axis of Vzz. These counts move charge from anions to cations, so they compare only between sites with like neighbours, and to about 0.03 electron. A positive imbalance makes Vzz more positive, but uneven p orbitals, which aren't counted, often outweigh it.", "The gradient at Ir is less sure than the known error says.", "At Li and Ge, a coarser mesh of k-points may change the gradient by up to a quarter, or by 0.04 × 10²¹ V/m² where it is small."]}, "run_times": {"this_property": ["r²SCAN single point with electric field gradients (9 atoms, 3,993 k-points): 70 s on 4 vCPUs (Intel Xeon).", "r²SCAN single point with electric field gradients on a coarser k-mesh as a check (9 atoms, 2,000 k-points): 21 s on 4 vCPUs (Intel Xeon).", "r²SCAN single point (9 atoms, 10×10×10 k-mesh): 9 s on 4 vCPUs (AMD EPYC).", "Together these used 6.7 vCPU-minutes."]}}